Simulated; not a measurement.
{"formula": "SnS2", "space_group": "P-3m1", "property": "relaxed structure and ground state", "method": {"name": "rev-vdW-DF2", "program": "VASP 6.6.1", "in_general": "The crystal is relaxed with density functional theory in VASP, a plane-wave PAW code, using rev-vdW-DF2, a nonlocal van der Waals functional, with spin. DFT starts from a learned potential's guess (PET-MAD or PET-OMat) where that lies near the starting structure, and from the starting structure too where the guess goes far. A few collinear magnetic orders are tried wherever a moment survives, and the relaxation keeps the starting symmetry unless such an order lowers it. All this is at 0 K, for perfectly ordered crystals, without zero-point energy, spin–orbit coupling or a Hubbard U. VASP gives the energies, forces and stresses, and our own optimiser moves the atoms and the cell, with the stress corrected for the finite cutoff."}, "structure": {"cell": {"a": 3.688, "c": 5.882}, "sites": [["Sn", "1a", 0, 0, 0], ["S", "2d", "1/3", "2/3", 0.252]], "relaxed_in": "rev-vdW-DF2", "starting_structure": "a measured one from the Crystallography Open Database", "before_relaxation": {"space_group": "P-3m1", "cell": {"a": 3.646, "c": 5.893}, "sites": [["Sn", "1a", 0, 0, 0], ["S", "2d", "1/3", "2/3", 0.2473]]}}, "values": {"volume_Å3_per_atom": 23.1, "density_g_per_cm3": 4.38, "formation_energy_eV_per_atom": -0.44, "band_gap_eV": 1.17, "least_direct_gap_eV": 1.56, "magnetic_order": "none"}, "measured": ["Measured at 294 K: a = 3.646 Å and c = 5.893 Å (Dalton transactions, 2016; COD 7038079). The relaxed volume is 2.1% larger. In the measured cell, the relaxed fractional coordinates put every atom within 0.03 Å of its measured place."], "notes_on_the_results": {"notes": ["Relaxed SnS₂: space group P-3m1, 3 atoms in the primitive cell, 23.10 Å³ per atom, 4.38 g/cm³", "Neighbours: Sn has 6 S at 2.59 Å [SnS₆ octahedron]. S has 3 Sn at 2.59 Å. The shortest Sn–Sn distance is 3.69 Å.", "The strongest bonds, judged by their lengths, form layers, and the shortest contact between those is S–S at 3.61 Å.", "Formation energy: −0.440 eV per atom, from grey Sn (space group Fd-3m) and orthorhombic S₈ (space group Fddd).", "Magnetism: no moments survive from a start with parallel spins.", "Band gap (rev-vdW-DF2): 1.17 eV, indirect, from a point near k = (0.07, 0.05, 0.01) to a point near k = (0, 0.45, 0.33). The least direct gap is 1.56 eV, at Γ. Here k is in the reciprocal axes of the conventional cell."]}, "run_times": {"this_calculation": ["The learned potential PET-MAD, first guess at the structure, which DFT may not use (3 atoms): 9 s on 4 vCPUs (Intel Xeon).", "VASP, rev-vdW-DF2 single point (3 atoms, 75 k-points, spin-polarised, light settings): 14 s on 16 vCPUs (AMD EPYC).", "The learned potential PET-OMat, finite-difference Hessian to precondition DFT's relaxation, 2 runs (3 atoms): 7 to 9 s each on 4 vCPUs (AMD EPYC).", "VASP, rev-vdW-DF2 relaxation, 2 runs (3 atoms): 45 s (75 k-points, 5 steps) and 52 s (320 k-points, 3 steps) on 16 vCPUs (AMD EPYC).", "VASP, rev-vdW-DF2 single point with band energies (3 atoms, 144 k-points, bands at 181 k-points): 28 s on 16 vCPUs (AMD EPYC).", "Together these used 39 vCPU-minutes."]}}